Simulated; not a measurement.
{"formula": "MnFe3Ga", "space_group": "P2_1/m", "property": "orbital make-up of the electronic states", "method": {"name": "r²SCAN, with Löwdin's projections of the states", "program": "our DFT code", "known_error": "In our tests on 61 crystals, our DFT code and VASP agreed within 0.05 eV on a centre and 1 point on a share nine times in ten, but another choice of orbitals often changes a share by 10 to 60% of itself, and typically moves a centre by 0.1 eV, or by 0.3 for an early metal's d and 0.7 for a metal's p."}, "notes": ["Our DFT code projects the states on free atoms' orbitals, made orthogonal by Löwdin's method, and our own script averages over energy, so counts and shares are approximate.", "A shell's centre is the mean energy of the middle 80% of its filled states, over all its element's atoms, and its marks are the means around their 10% and 90% points. Its count includes its share of the bonds, so a formally empty shell has one too.", "Energies are from the Fermi level, and states are counted down to −12 eV, or −17 for Ga 4s and Ga 4p. A shell may have gaps between its marks, so its centre is a mean and needn't be a level. Weight in a distant band can pull a mark far out, and the centre too.", "Densities of states are of both spins, and are converged to about 5%, except beside narrow peaks and in dips. Those at the Fermi level are averaged over about 0.1 eV, so beside a steep edge they take in its tail.", "The rest of the states lies in shells that aren't named, such as most elements' outer s, or in no orbital, as between the atoms. Most metals' empty p shells aren't projected on, so their neighbours' counts and shares take in part of that weight.", "The remaining notes are on the crystal's structure and ground state.", "r²SCAN puts the magnetic metals Cr, Fe and Co too low in energy beside many of their compounds, so one that has been made can seem unstable, most of all where that element is among its competing phases.", "r²SCAN can give a metal moments that are too large, or that the real one lacks, and can choose the wrong order."], "values": {"filled_shells": {"Mn 3d": {"electrons_per_atom": 5.7, "centre_eV": -2.19, "lower_mark_eV": -4.2, "upper_mark_eV": -0.8}, "Fe 3d": {"electrons_per_atom": 6.8, "centre_eV": -2.51, "lower_mark_eV": -4.4, "upper_mark_eV": -0.8}, "Ga 4s": {"electrons_per_atom": 1.3, "centre_eV": -7.48, "lower_mark_eV": -9.7, "upper_mark_eV": -3.0}, "Ga 4p": {"electrons_per_atom": 2.8, "centre_eV": -3.73, "lower_mark_eV": -6.7, "upper_mark_eV": -1.0}}, "states_at_the_fermi_level_per_eV_per_atom": 0.53, "mean_states_per_eV_per_atom_in_ranges_from_the_fermi_level": {"−1.5 to 0 eV": 1.1, "−0.3 to 0 eV": 0.58, "0 to 0.3 eV": 0.54, "0 to 1.5 eV": 0.59}, "shares_at_the_fermi_level_percent": {"Fe 3d": 60, "Mn 3d": 18, "Ga 4p": 9, "Ga 4s": 2, "the rest": 11}, "states_at_the_fermi_level_per_eV_per_atom_of_its_element": {"Mn 3d": 0.47, "Fe 3d": 0.53, "Ga 4s": 0.05, "Ga 4p": 0.25}}, "structure": {"cell": {"a": 4.782, "b": 4.182, "c": 6.459, "beta": 102.34}, "sites": [["Mn", "2e", 0.0382, 0.25, 0.3657], ["Fe", "2e", 0.2468, 0.25, 0.7701], ["Fe", "2e", 0.6342, 0.25, 0.5685], ["Fe", "2e", 0.8544, 0.25, 0.9529], ["Ga", "2e", 0.4509, 0.25, 0.1746]], "relaxed_in": "r²SCAN", "starting_structure": "a calculated one from the Alexandria database"}, "ground_state": {"method": "r²SCAN", "program": "our DFT code", "energy_above_hull_meV_per_atom": 82, "magnetic_order": "ferromagnetic"}, "notes_on_the_results": {"notes": ["Within 1.5 eV of the Fermi level the density of states, per eV and atom and averaged over about 0.1 eV, is highest (1.72) at −1.15 eV. Within 1.5 eV of the Fermi level it is lowest (0.45) at +1.15 eV."]}, "run_times": {"this_property": ["Our DFT code, r²SCAN single point with density of states (10 atoms, 432 k-points, 2,464-point k-mesh for the density of states, spin-polarised): 2.0 min on 16 vCPUs (AMD EPYC)."]}}